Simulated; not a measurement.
{"formula": "BaIr2B2", "space_group": "I4/mmm", "property": "electron–phonon coupling and superconductivity", "method": {"name": "Harmonic phonons and their coupling to the electrons by linear response in PBEsol, with spin–orbit coupling, and then the isotropic Eliashberg equations, with an assumed μ* of 0.13, the conventional value (arXiv:cond-mat/9604124), which we take at the phonons' root mean square energy", "program": "dft", "known_error": "In our tests on 11 heavy superconductors it gave 0.4 to 3.4 times the measured transition temperatures, and typically 0.8 times."}, "notes": ["The mesh of phonons stands for a supercell 11 Å wide. The electrons' smearing of 0.4 eV, with which the phonons were calculated, can hide a weak charge-density wave. For the sums over the Fermi surface, the phonons and their coupling were interpolated onto a much denser mesh.", "A transition temperature of zero means that none was found down to 0.1 K.", "It's in PBEsol since the DFT code's linear response in r²SCAN doesn't take spin–orbit coupling."], "caution": "Some of these results are doubtful; see the notes after them.", "structure": {"cell": {"a": 3.936, "c": 11.466}, "sites": [["Ba", "2a", 0, 0, 0], ["Ir", "4d", 0, 0.5, 0.25], ["B", "4e", 0, 0, 0.3174]], "relaxed_in": "r²SCAN", "starting_structure": "a calculated one from the Materials Project"}, "values": {"electron_phonon_coupling_lambda": 0.26, "lambda_by_the_element_that_moves": {"Ba": 0.06, "Ir": 0.11, "B": 0.1}, "three_lowest_branches_share_of_lambda_percent": 22, "most_strongly_coupled_share_of_the_zone_that_gives_half_of_lambda_percent": 34, "superconducting_temperature_K": 0.0, "superconducting_temperature_at_other_mu_star_K": {"0.10": 0, "0.16": 0}, "superconducting_temperature_anisotropic_K": 0.0, "sommerfeld_coefficient_with_phonon_enhancement_mJ_per_K2_per_mol_of_formula_units": 3.4, "states_of_both_spins_at_fermi_level_per_eV_per_atom": 0.23, "plasma_energy_eV": 3.2, "root_mean_square_fermi_speed_1e6_m_per_s": 0.54, "coupling_weighted_logarithmic_mean_phonon_energy_meV": 23, "coupling_weighted_root_mean_square_phonon_energy_meV": 37, "lambda_times_mean_square_phonon_energy_meV2": 360, "phonon_energy_below_which_half_of_lambda_lies_meV": 22, "highest_phonon_energy_meV": 84}, "ground_state": {"method": "r²SCAN", "program": "dft", "energy_above_hull_meV_per_atom": 0, "magnetic_order": "none"}, "notes_on_the_results": {"notes": ["The values aren't for the structure given, but for the one to which it relaxes again in PBEsol without spin–orbit coupling, where its volume is 2.8% smaller.", "With an eighth of the points on the mesh for the Fermi surface, λ comes out 7% lower. That is usually mostly the coarser mesh's own error, and no error bar. The full mesh's density of states is within 3% of the converged one. The phonons' own mesh wasn't refined. At q = (0.5, 0, 0.5) in the reciprocal axes of the cell that is given, where a distortion would double the primitive cell, the phonons are merely interpolated, so an instability there could be missed."]}, "run_times": {"this_property": ["PBEsol single point, 2 runs (5 atoms): 5 s (100 k-points) and 8 s (972 k-points) on 4 vCPUs (AMD EPYC).", "PBEsol relaxation (5 atoms, 400 k-points, 6 steps): 11 s on 4 vCPUs (AMD EPYC).", "PBEsol+SOC DFPT electron–phonon coupling with its ground state, Boltzmann resistivity and Eliashberg equations (5 atoms, 432 k-points, 16-point q-mesh, 8,192-point fine k- and q-mesh): 51 min on 60 vCPUs (AMD EPYC).", "Together these used 51 vCPU-hours."]}}